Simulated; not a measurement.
{"formula": "LiCd2GaO4", "space_group": "I-4", "property": "relaxed structure and formation energy", "method": {"name": "r²SCAN", "program": "dft", "known_error": "On oxides and halides in our tests, it missed measured formation enthalpies by 0.07 eV per atom and volumes by 1% on average. Its competing phases and elements may have used any of our builds. Put on one zero, their energies agreed within 0.13 meV per atom in nine of ten, but about one magnetic run in fifty ended in another state."}, "notes": ["A learned potential took the relaxation's first steps, and DFT finished it. No distortion of lower symmetry was looked for, except any that an order of spins or orbitals brings, so the crystal may be unstable against one.", "The hull is built from a list of measured and predicted phases of these elements, in the same method. Most of those were relaxed by a learned potential and then loosely by DFT, which in a few left the potential's cell as it was.", "A label such as Cd1 counts that element's sites, in the structure's order.", "The formation energy is relative to bcc Li, hcp Cd, α-Ga and O₂ molecules.", "Our list of phases has no other structure of this formula, so none was compared.", "The gap of an oxide of Zn, Cd, In or tetravalent Sn in r²SCAN is often half the real one."], "values": {"formation_energy_eV_per_atom": -1.673, "energy_above_hull_meV_per_atom": 64, "cohesive_energy_eV_per_atom": 3.91, "band_gap_eV": 1.53, "gap_is_direct": true, "least_direct_gap_eV": 1.53, "density_g_per_cm3": 5.74, "volume_Å3_per_atom": 13.22, "magnetic_order": "none", "dimensions_of_bonding": 3, "is_polar": false, "nearest_neighbours_Å": {"Ga–O": 1.86, "Li–O": 1.99, "Cd–O": 2.19}, "neighbours": {"Li": "4 O at 1.99 Å [LiO₄ tetrahedron]", "Cd1": "4 O at 2.19 Å [CdO₄ tetrahedron, angles 107 to 114°]", "Cd2": "4 O at 2.20 Å [CdO₄ tetrahedron, angles 104 to 120°]", "Ga": "4 O at 1.86 Å [GaO₄ tetrahedron]", "O": "1 Ga at 1.86 Å, 1 Li at 1.99 Å and 2 Cd at 2.19 and 2.20 Å"}, "shortest_distances_of_other_pairs_Å": {"Li–Cd": 3.32, "Li–Ga": 3.32, "Cd–Cd": 3.32, "Cd–Ga": 3.32}, "lowest_mixture_of_other_formulas": [{"formula": "CdO", "space_group": "Fm-3m", "share_of_atoms": 0.5, "formation_energy_eV_per_atom": -1.257, "structure_is_from": "the Materials Project"}, {"formula": "LiGaO2", "space_group": "Pna2_1", "share_of_atoms": 0.5, "formation_energy_eV_per_atom": -2.217, "structure_is_from": "the Materials Project"}], "energy_above_that_mixture_meV_per_atom": 64}, "structure": {"cell": {"a": 4.797, "c": 9.195}, "sites": [["Li", "2a", 0, 0, 0], ["Cd", "2b", 0, 0, 0.5], ["Cd", "2c", 0, 0.5, 0.25], ["Ga", "2d", 0, 0.5, 0.75], ["O", "8g", 0.201, 0.2618, 0.8697]], "relaxed_in": "r²SCAN", "before_relaxation": {"source": "a calculated one from the Alexandria database", "space_group": "I-4", "cell": {"a": 4.859, "c": 9.408}, "sites": [["Li", "2a", 0, 0, 0], ["Cd", "2b", 0, 0, 0.5], ["Cd", "2c", 0, 0.5, 0.25], ["Ga", "2d", 0, 0.5, 0.75], ["O", "8g", 0.2014, 0.2629, 0.8693]]}}, "notes_on_the_results": {"notes": ["Through its 4 O, Li shares corners with 8 Cd and 4 Ga. Through its 4 O, each Cd shares corners with 4 Li, 4 Cd (Cd–O–Cd 98°) and 4 Ga. Through its 4 O, Ga shares corners with 4 Li and 8 Cd.", "No moments survive from a start with parallel spins.", "The band gap is direct, at Γ."]}, "run_times": {"relaxation_and_ground_state": ["The learned potential PET-MAD, first guess at the structure, which DFT may not use (8 atoms): 15 s on 4 vCPUs (AMD EPYC).", "r²SCAN single point, 2 runs (8 atoms): 14 s (5×5×5 k-mesh, spin-polarised) and 21 s (432 k-points) on 4 vCPUs (Intel Xeon).", "r²SCAN relaxation (8 atoms, 5×5×5 k-mesh, 5 steps): 13 s on 4 vCPUs (Intel Xeon).", "r²SCAN single point with band energies, 2 runs (8 atoms, 5×5×5 k-mesh): 7 s (bands at 3 k-points) and 19 s (bands at 87 k-points) on 4 vCPUs (Intel Xeon).", "Together these used 5.9 vCPU-minutes."]}}